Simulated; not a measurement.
{"formula": "TbMg2", "space_group": "P6_3/mmc", "property": "orbital make-up of the electronic states", "method": {"name": "r²SCAN, with Löwdin's projections of the states", "program": "our DFT code", "known_error": "In our tests on 61 crystals, our DFT code and VASP agreed within 0.05 eV on a centre and 1 point on a share nine times in ten, but another choice of orbitals often changes a share by 10 to 60% of itself, and typically moves a centre by 0.1 eV, or by 0.3 for an early metal's d and 0.7 for a metal's p."}, "notes": ["Our DFT code projects the states on free atoms' orbitals, made orthogonal by Löwdin's method, and our own script averages over energy, so counts and shares are approximate.", "A shell's centre is the mean energy of the middle 80% of its filled states, over all its element's atoms, and its marks are the means around their 10% and 90% points. Its count includes its share of the bonds, so a formally empty shell has one too.", "Energies are from the Fermi level, and states are counted down to −17 eV. A shell may have gaps between its marks, so its centre is a mean and needn't be a level. Weight in a distant band can pull a mark far out, and the centre too.", "Densities of states are of both spins, and are converged to about 5%, except beside narrow peaks and in dips. Those at the Fermi level are averaged over about 0.1 eV, so beside a steep edge they take in its tail.", "The rest of the states lies in shells that aren't named, such as most elements' outer s, or in no orbital, as between the atoms. Most metals' empty p shells aren't projected on, so their neighbours' counts and shares take in part of that weight.", "The d shell of Tb is wide enough to take in part of the neighbours' states, so its weight in the filled states and at the Fermi level can be too high.", "The remaining notes are on the crystal's structure and ground state.", "Tb is calculated as trivalent, with its 4f electrons held in the core, so their moment and levels are left out. Its PAW file is pslibrary's, regenerated with an added f projector that was set by agreement with VASP."], "structure": {"cell": {"a": 6.052, "c": 9.829}, "sites": [["Tb", "4f", "1/3", "2/3", 0.0655], ["Mg", "2a", 0, 0, 0], ["Mg", "6h", 0.829, 0.658, 0.25]], "relaxed_in": "r²SCAN", "starting_structure": "a measured one from the Crystallography Open Database"}, "values": {"filled_shells": {"Tb 5d": {"electrons_per_atom": 2.5, "centre_eV": -1.16, "lower_mark_eV": -3.1, "upper_mark_eV": -0.2}}, "states_at_the_fermi_level_per_eV_per_atom": 0.97, "mean_states_per_eV_per_atom_in_ranges_from_the_fermi_level": {"−1.5 to 0 eV": 0.67, "−0.3 to 0 eV": 0.86, "0 to 0.3 eV": 1.02, "0 to 1.5 eV": 0.72}, "shares_at_the_fermi_level_percent": {"Tb 5d": 63, "the rest": 37}, "states_at_the_fermi_level_per_eV_per_atom_of_its_element": {"Tb 5d": 1.82}}, "ground_state": {"method": "r²SCAN", "program": "our DFT code", "energy_above_hull_meV_per_atom": 5, "magnetic_order_without_4f_moments": "none"}, "notes_on_the_results": {"notes": ["Within 1.5 eV of the Fermi level the density of states, per eV and atom and averaged over about 0.1 eV, is highest (1.30) at +0.50 eV. It stays above half of that from −0.72 to +0.83 eV. Within 1.5 eV of the Fermi level it is lowest (0.18) at +1.25 eV."]}, "run_times": {"this_property": ["Our DFT code, r²SCAN single point with density of states (12 atoms, 196 k-points, 1,183-point k-mesh for the density of states): 20 s on 16 vCPUs (Intel Xeon)."]}}